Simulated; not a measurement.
{"formula": "V3O4F2", "space_group": "Pc", "property": "refractive index and optical absorption", "method": {"name": "r²SCAN+U by independent particles, moved to HSE06's gap, without excitons, local fields, phonons or spin–orbit coupling", "program": "dft", "known_error": "We have no test on magnets, and in our tests on 54 other crystals with direct gaps over 1.2 eV, it missed the refractive index measured below the gap by 3% on average."}, "notes": ["HSE06 can hold up moments and open a false gap in a compound that is really a metal, as many with one d electron or a mixed valence are.", "The onsets share the error of HSE06's gap. In our tests on seven magnetic oxides of Ti or V, HSE06's gap was 0.9 to 2.2 eV wider than the measured one.", "Coordinates of k are in the reciprocal axes of the conventional cell.", "The remaining notes are on the crystal's structure and ground state.", "In our tests on oxides, the gap in r²SCAN with a U missed measured ones by 0.5 eV on average, and was about as often too wide as too narrow.", "r²SCAN+U can choose the wrong magnetic order, or give one to a crystal that really has none.", "With a U, an order of the d orbitals can distort a crystal far more than it really does."], "caution": "Some of these results are doubtful; see the notes after them.", "structure": {"cell": {"a": 4.548, "b": 4.579, "c": 10.166, "beta": 115.96}, "sites": [["V", "2a", 0, 0.2042, 0], ["V", "2a", 0.3128, 0.2236, 0.3154], ["V", "2a", 0.6209, 0.2489, 0.6596], ["O", "2a", 0.2681, 0.058, 0.4874], ["O", "2a", 0.3288, 0.4351, 0.1533], ["O", "2a", 0.6121, 0.0703, 0.827], ["O", "2a", 0.9359, 0.0373, 0.1522], ["F", "2a", 0.0081, 0.4563, 0.8292], ["F", "2a", 0.6752, 0.4528, 0.488]], "relaxed_in": "r²SCAN+U (U = 1 eV on V)", "starting_structure": "a calculated one from the Materials Project"}, "values": {"refractive_index_at_long_wavelengths": 2.52, "electronic_permittivity": 6.37, "refractive_index_at_589_nm": 3.37, "refractive_index_at_589_nm_by_polarisation": {"at 21° from a": 3.27, "at 47° from c": 3.37, "along b": 3.56}, "birefringence_at_long_wavelengths": 0.206, "birefringence_at_589_nm": 0.289, "abbe_number": null, "onset_of_direct_absorption_at_1_per_μm_eV": 1.86, "onset_above_band_gap_eV": 0.06, "onset_of_direct_absorption_at_10_per_μm_eV": 1.94, "direct_absorption_at_589_nm_per_μm": 27, "efficiency_of_an_ideal_solar_cell_0.5_μm_thick_by_direct_absorption_percent": 25.1}, "ground_state": {"method": "r²SCAN+U", "program": "dft", "energy_above_hull_meV_per_atom": 2, "magnetic_order": "ferromagnetic"}, "notes_on_the_results": {"notes": ["Every transition is moved up by 1.29 eV, which makes the least direct gap 1.80 eV, as in HSE06. That is also its band gap.", "The transition across r²SCAN+U's least direct gap, at the zone-boundary point k = (0.5, 0, 0), is forbidden or nearly so: its Kane energy 2|p|²/m is under 0.01 eV. No transition at that point up to 3.0 eV higher has a mean Kane energy of 1 eV.", "Some polarisation reaches 1 per μm at 1.85 eV, and at 1.94 eV all of them do, a spread of 0.09 eV. The first polarisation lies at 19° from a and the last at 49° from c, 87° apart.", "Up to 9 eV, the mean ε₂, smoothed by 0.1 eV, has peaks of 8.2 at 2.2 eV, 3.5 at 4.9 eV and 3.9 at 5.9 eV.", "Light of 589 nm lies above the direct gap, so the index there is the real part of a complex one, which we haven't tested and which can change fast with the wavelength. The mean index doesn't rise from 656 nm to 486, where it is 3.64 and 2.21, so it has no Abbe number.", "Sunlight (AM1.5G) offers 19.6 mA/cm² above the band gap of 1.80 eV, of which a film 500 nm thick on a mirror, with no reflection at its front, absorbs 18.2. With only the radiative loss of a perfect absorber with that gap, a film's efficiency would be 25.1%. That is as uncertain as the absorption near the edge.", "The shift exceeds the gap that it corrects, so the strength of the absorption near the edge is uncertain. Where that absorption is strong, the index is uncertain too, even at long wavelengths. In a magnet one shift for all transitions is crude, and those within an ion's own shell, which colour many such crystals, are missing.", "The remaining notes are on the crystal's structure and ground state.", "The crystal's relaxation began in space group Pmn2_1 with 18 atoms in the primitive cell, and didn't keep that symmetry."]}, "run_times": {"this_property": ["HSE06 single point with band energies (18 atoms, 50 k-points, bands at 10 k-points, spin-polarised): 2.4 min on 16 vCPUs (Intel Xeon).", "r²SCAN+U single point with independent-particle optics (18 atoms, 192 k-points, 158 bands, k·p interpolation between the k-points, spin-polarised): 2.6 min on 16 vCPUs (Intel Xeon).", "r²SCAN+U single point with independent-particle optics (18 atoms, 192 k-points, 1 k-point for the optics, 53 empty bands, spin-polarised): 2.8 min on 16 vCPUs (Intel Xeon).", "Together these used 2.1 vCPU-hours."]}}